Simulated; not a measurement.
{"formula": "TlSrNbS4", "space_group": "P2_1/m", "property": "orbital make-up of the electronic states", "method": {"name": "r²SCAN+rVV10, with Löwdin's projections of the states", "program": "our DFT code", "known_error": "In our tests on 61 crystals, our DFT code and VASP agreed within 0.05 eV on a centre and 1 point on a share nine times in ten, but another choice of orbitals often changes a share by 10 to 60% of itself, and typically moves a centre by 0.1 eV, or by 0.3 for an early metal's d and 0.7 for a metal's p."}, "notes": ["Our DFT code projects the states on free atoms' orbitals, made orthogonal by Löwdin's method, and our own script averages over energy, so counts and shares are approximate.", "A shell's centre is the mean energy of the middle 80% of its filled states, over all its element's atoms, and its marks are the means around their 10% and 90% points. Its count includes its share of the bonds, so a formally empty shell has one too.", "Energies are from the valence-band top, and states are counted down to −17 eV. A shell may have gaps between its marks, so its centre is a mean and needn't be a level. Weight in a distant band can pull a mark far out, and the centre too.", "The shares of the highest filled and the lowest empty state are means over any states that are degenerate with them. Those within 0.3 eV can differ, since a flatter band nearby can outweigh that state.", "The rest of the states lies in shells that aren't named, such as most elements' outer s, or in no orbital, as between the atoms. Most metals' empty p shells aren't projected on, so their neighbours' counts and shares take in part of that weight.", "The empty d shell of Sr is projected on for the shares, and not for the counts.", "The d shell of Sr is wide enough to take in part of the neighbours' states, so its weight in the filled states can be too high.", "These states are calculated without spin–orbit coupling, which would split Tl 6p.", "The remaining notes are on the crystal's structure and ground state.", "The gap in r²SCAN+rVV10 is typically 20 to 30% too narrow, by our tests."], "structure": {"cell": {"a": 7.018, "b": 6.798, "c": 8.608, "beta": 107.69}, "sites": [["Tl", "2e", 0.2279, 0.25, 0.4348], ["Sr", "2e", 0.2653, 0.25, 0.9425], ["Nb", "2e", 0.7138, 0.25, 0.8084], ["S", "2e", 0.9059, 0.25, 0.0735], ["S", "2e", 0.9083, 0.25, 0.6402], ["S", "4f", 0.4997, 0.01, 0.2365]], "relaxed_in": "r²SCAN+rVV10", "starting_structure": "a calculated one from the Alexandria database"}, "values": {"filled_shells": {"Tl 6s": {"electrons_per_atom": 1.9, "centre_eV": -3.5, "lower_mark_eV": -4.6, "upper_mark_eV": -0.6}, "Tl 6p": {"electrons_per_atom": 0.8, "centre_eV": null, "lower_mark_eV": null, "upper_mark_eV": -1.1}, "Nb 4d": {"electrons_per_atom": 3.9, "centre_eV": null, "lower_mark_eV": null, "upper_mark_eV": -1.4}, "S 3p": {"electrons_per_atom": 4.7, "centre_eV": -1.57, "lower_mark_eV": -3.0, "upper_mark_eV": -0.4}}, "shares_within_0.3_eV_of_the_valence_band_top_percent": {"S 3p": 90, "Tl 6s": 3, "Sr 4d": 2, "Nb 4d": 2, "Tl 6p": 1, "the rest": 2}, "shares_within_0.3_eV_of_the_conduction_band_bottom_percent": {"Nb 4d": 58, "S 3p": 20, "Tl 6p": 7, "Sr 4d": 6, "the rest": 9}, "shares_of_the_highest_filled_state_percent": {"S 3p": 97, "Sr 4d": 1, "the rest": 1}, "shares_of_the_lowest_empty_state_percent": {"Nb 4d": 62, "S 3p": 17, "Sr 4d": 7, "Tl 6p": 5, "the rest": 9}}, "ground_state": {"method": "r²SCAN+rVV10", "program": "our DFT code", "energy_above_hull_meV_per_atom": 27, "magnetic_order": "none"}, "notes_on_the_results": {"notes": ["Part of Tl 6p lies far down, among the s bands, which pull its lower mark down to −11.5 eV, and can pull its centre too, which comes out at −3.92 eV, so neither is given as a value.", "Part of Nb 4d lies far down, among the s bands, which pull its lower mark down to −8.3 eV, and can pull its centre too, which comes out at −2.59 eV, so neither is given as a value."]}, "run_times": {"this_property": ["Our DFT code, r²SCAN+rVV10 single point with density of states, 2 runs (14 atoms, 48 k-points, 504-point k-mesh for the density of states): 52 to 55 s each on 16 vCPUs (Intel Xeon).", "Of these, the runs added for the analysis of the shells (methods run: r²SCAN+rVV10) used 15 vCPU-minutes.", "Of these, the runs added for the analysis of the band edges (methods run: r²SCAN+rVV10) used 14 vCPU-minutes.", "A calculation may also rest on runs that weren't added for it."]}}